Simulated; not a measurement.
{"material": "ScCo on BP(001)", "family": "metallic compounds on III–V and II–VI semiconductors", "design": {"semiconductor": "BP", "face": "(001)", "contact": "ScCo"}, "name": "ScCo on BP(001)", "semiconductor": "BP", "semiconductor_face": "(001)", "contact": "ScCo", "contact_structure": "relaxed from COD 1523971", "contact_space_group": "Pm-3m", "spin": "none, so any magnetic order is left out", "terminating_element": null, "segregated_element": null, "method": "Periodic cells of alternating semiconductor and contact, each with two interfaces and its own orientation of the contact, which takes the strain. The learned potential PET-MAD chose each cell's endings and arrangement. Our DFT code then relaxed all but the semiconductor's middle in r²SCAN (PAW, 480 eV). A barrier joins r²SCAN's Fermi level to the bulk's HSE06 band edges through the electrostatic potential in that middle, with spin–orbit coupling in the valence edge. It and the interface energy are means of the cell's two interfaces. The interface energy is against the bulk semiconductor and the strained contact, whose strain energy is the learned potential's, at the chemical potentials given, which are in the middle of any range that is left free, and against the pure element for any added atoms. That with no reservoir has each cell at the potentials that favour it least, of those that the two crystals allow. A relaxation has settled once its forces are under 0.12 eV/Å and the next step promises under 0.03 eV, or once they are under 0.35 eV/Å and two steps have gained under 0.03 eV.", "check_against_measurements": {"summary": "This method failed its comparison with measurements on such contacts. Against 47 published barriers of cleanly laid contacts on III–V crystals, nearly all pure metals and two on an antimony-covered face, it was 0.30 eV off (root mean square), and 0.19 eV too low on average. The difference between two contacts on one crystal was 0.22 eV off, which is worse than the 0.17 eV of predicting none, though the difference between two semiconductors under one metal did beat that. These compounds, the ordered alloys and interface energies are unchecked. So these values are this method's, and aren't known to be a real contact's.", "properties": {}}, "notes": ["with one cell, the barrier is that of the arrangement found, and another search could give a different one", "every interface is clean and at 0 K; the search lets the outer 3 to 4 Å of each crystal mix, which for a reactive metal can take up most or all of the contact, as that may be only 11 Å thick", "the search is short and can miss the lowest arrangement, and the barriers have no image lowering or band bending", "the k-mesh is shifted to leave out the zone's centre, so states at a band's very edge aren't sampled; a negative barrier means that the Fermi level lies in the band, and its size is rough", "VASP supplied the band edges' small steps from the k-mesh to the true extrema, and the spin–orbit shift"], "caution": "Some of these results are doubtful; see the notes after them.", "electron_barrier_eV": 0.34, "hole_barrier_eV": 1.61, "hse06_band_gap_eV": 1.95, "interface_energy_J_per_m2": 0.52, "interface_energy_with_no_reservoir_J_per_m2": 1.15, "values_are": "means over the cells", "cells_without_a_result": 0, "barrier_standard_error_eV": 0.14, "barrier_standard_error_is": "from the 0.14 eV by which such a contact's cells usually scatter", "chemical_potentials_against_the_elements_eV": {"B": -0.48, "P": -0.48, "Sc": -0.32, "Co": -0.32}, "cells": [{"contact_face": "(100)", "contact_strains_percent": [2.1, 2.1], "area_angstrom2": 41.1, "formula": "B36Co16P40Sc20", "electron_barrier_eV": 0.34, "hole_barrier_eV": 1.61, "interface_energy_J_per_m2": 0.52, "k_mesh": [4, 4, 1], "largest_force_eV_per_angstrom": 0.042, "relaxation_settled": true, "thickest_mixed_layer_angstrom": 0.0, "contact_atoms": 36, "contact_atoms_over_3.6_angstrom_from_the_semiconductors": 20, "structure_from_the_learned_potential": {"lattice_angstrom": [[6.409, 0.0, 0.0], [0.0, 6.409, 0.0], [1.599, -1.598, 34.817]], "species": ["Sc", "Sc", "Sc", "Sc", "Co", "Co", "Co", "Co", "Sc", "Sc", "Sc", "Sc", "P", "P", "P", "P", "B", "B", "B", "B", "P", "P", "P", "P", "B", "B", "B", "B", "P", "P", "P", "P", "B", "B", "B", "B", "P", "P", "P", "P", "B", "B", "B", "B", "P", "P", "P", "P", "B", "B", "B", "B", "P", "P", "P", "P", "B", "B", "B", "B", "P", "P", "P", "P", "B", "B", "B", "B", "P", "P", "P", "P", "B", "B", "B", "B", "P", "P", "P", "P", "B", "B", "B", "B", "P", "P", "P", "P", "Sc", "Sc", "Sc", "Sc", "Co", "Co", "Co", "Co", "Sc", "Sc", "Sc", "Sc", "Co", "Co", "Co", "Co", "Sc", "Sc", "Sc", "Sc", "Co", "Co", "Co", "Co"], "cartesian_positions_angstrom": [[6.402, 4.807, -14.397], [3.197, 4.809, -14.397], [6.404, 1.602, -14.396], [3.199, 1.604, -14.396], [4.802, 3.203, -12.75], [4.801, 0.0, -12.75], [1.597, 6.408, -12.75], [1.597, 3.204, -12.75], [6.409, 4.806, -11.39], [3.204, 4.806, -11.39], [6.409, 1.601, -11.389], [3.204, 1.601, -11.388], [4.808, 6.408, -10.227], [1.603, 6.408, -10.227], [4.808, 3.204, -10.227], [1.603, 3.204, -10.227], [0.003, 3.204, -9.069], [0.003, 6.408, -9.07], [3.208, 6.408, -9.07], [3.208, 3.204, -9.069], [6.41, 1.602, -7.928], [3.205, 1.602, -7.929], [3.207, 4.807, -7.928], [6.412, 4.807, -7.928], [4.807, 1.603, -6.803], [1.604, 4.806, -6.803], [1.603, 1.604, -6.803], [4.81, 4.806, -6.803], [1.603, 0.0, -5.666], [1.603, 3.204, -5.664], [4.807, -0.0, -5.665], [4.807, 3.204, -5.664], [3.205, 3.205, -4.532], [3.204, 0.0, -4.533], [6.41, 3.205, -4.532], [6.41, 0.0, -4.533], [3.205, 4.807, -3.399], [3.205, 1.602, -3.399], [6.409, 4.807, -3.399], [6.409, 1.602, -3.399], [4.807, 1.602, -2.266], [4.807, 4.807, -2.266], [1.602, 1.602, -2.266], [1.602, 4.807, -2.266], [4.807, 3.205, -1.133], [4.807, 0.0, -1.133], [1.602, 3.205, -1.133], [1.602, 0.0, -1.133], [0.0, 0.0, 0.0], [0.0, 3.205, 0.0], [3.205, 0.0, 0.0], [3.205, 3.205, 0.0], [0.0, 1.602, 1.133], [0.0, 4.807, 1.133], [3.205, 1.602, 1.133], [3.205, 4.807, 1.133], [1.602, 4.807, 2.266], [1.602, 1.602, 2.266], [4.807, 4.807, 2.266], [4.807, 1.602, 2.266], [1.602, 0.0, 3.399], [1.602, 3.205, 3.399], [4.807, 0.0, 3.399], [4.807, 3.205, 3.399], [3.204, 3.206, 4.533], [3.204, 0.001, 4.534], [-0.0, 3.206, 4.533], [-0.0, 0.001, 4.534], [3.204, 4.807, 5.665], [3.203, 1.604, 5.665], [-0.002, 4.807, 5.665], [-0.001, 1.604, 5.665], [4.806, 4.808, 6.805], [1.6, 1.603, 6.805], [4.805, 1.603, 6.804], [1.601, 4.809, 6.804], [1.601, 0.001, 7.929], [4.805, 3.206, 7.928], [4.806, 0.002, 7.929], [1.601, 3.206, 7.928], [3.202, 3.206, 9.07], [6.407, 0.001, 9.071], [6.407, 3.206, 9.07], [3.203, 0.001, 9.071], [6.406, 4.807, 10.227], [3.201, 4.807, 10.227], [3.201, 1.602, 10.227], [6.406, 1.602, 10.227], [1.597, 0.0, 11.39], [1.597, 3.205, 11.391], [4.802, 0.0, 11.391], [4.802, 3.205, 11.392], [3.197, 1.6, 12.747], [3.197, 4.805, 12.747], [6.402, 1.6, 12.747], [6.402, 4.805, 12.747], [1.595, 0.002, 14.396], [4.8, 0.002, 14.397], [1.596, 3.206, 14.396], [4.8, 3.206, 14.397], [3.197, 4.808, 15.88], [3.197, 1.603, 15.88], [6.401, 4.808, 15.88], [6.401, 1.603, 15.88], [1.594, 3.206, 17.409], [1.594, 0.002, 17.409], [4.799, 3.206, 17.41], [4.798, 0.001, 17.41], [3.195, 4.808, 18.936], [3.195, 1.604, 18.936], [6.4, 4.809, 18.936], [6.4, 1.604, 18.936]]}, "structure_relaxed_in_r2scan": {"lattice_angstrom": [[6.409, 0.0, 0.0], [0.0, 6.409, 0.0], [1.597, -1.604, 35.287]], "species": ["Sc", "Sc", "Sc", "Sc", "Co", "Co", "Co", "Co", "Sc", "Sc", "Sc", "Sc", "P", "P", "P", "P", "B", "B", "B", "B", "P", "P", "P", "P", "B", "B", "B", "B", "P", "P", "P", "P", "B", "B", "B", "B", "P", "P", "P", "P", "B", "B", "B", "B", "P", "P", "P", "P", "B", "B", "B", "B", "P", "P", "P", "P", "B", "B", "B", "B", "P", "P", "P", "P", "B", "B", "B", "B", "P", "P", "P", "P", "B", "B", "B", "B", "P", "P", "P", "P", "B", "B", "B", "B", "P", "P", "P", "P", "Sc", "Sc", "Sc", "Sc", "Co", "Co", "Co", "Co", "Sc", "Sc", "Sc", "Sc", "Co", "Co", "Co", "Co", "Sc", "Sc", "Sc", "Sc", "Co", "Co", "Co", "Co"], "cartesian_positions_angstrom": [[6.408, 4.808, -14.602], [3.204, 4.808, -14.602], [6.408, 1.604, -14.602], [3.204, 1.604, -14.602], [4.806, 3.206, -12.91], [4.806, 0.001, -12.91], [1.602, 6.41, -12.91], [1.602, 3.206, -12.91], [6.409, 4.808, -11.525], [3.204, 4.808, -11.525], [6.409, 1.603, -11.525], [3.204, 1.603, -11.524], [4.807, 6.41, -10.242], [1.602, 6.41, -10.242], [4.807, 3.206, -10.242], [1.602, 3.206, -10.242], [-0.0, 3.205, -9.075], [-0.0, 6.41, -9.075], [3.204, 6.41, -9.075], [3.204, 3.205, -9.075], [6.41, 1.602, -7.939], [3.204, 1.602, -7.939], [3.204, 4.808, -7.939], [6.41, 4.808, -7.939], [4.807, 1.603, -6.805], [1.602, 4.807, -6.803], [1.602, 1.603, -6.803], [4.806, 4.807, -6.805], [1.602, 0.0, -5.668], [1.602, 3.205, -5.668], [4.806, 0.0, -5.67], [4.806, 3.205, -5.669], [3.205, 3.205, -4.534], [3.205, 0.0, -4.534], [6.408, 3.205, -4.534], [6.408, 0.0, -4.534], [3.205, 4.807, -3.399], [3.205, 1.602, -3.399], [6.409, 4.807, -3.399], [6.409, 1.602, -3.399], [4.807, 1.602, -2.266], [4.807, 4.807, -2.266], [1.602, 1.602, -2.266], [1.602, 4.807, -2.266], [4.807, 3.205, -1.133], [4.807, 0.0, -1.133], [1.602, 3.205, -1.133], [1.602, 0.0, -1.133], [0.0, 0.0, 0.0], [0.0, 3.205, 0.0], [3.205, 0.0, 0.0], [3.205, 3.205, 0.0], [0.0, 1.602, 1.133], [0.0, 4.807, 1.133], [3.205, 1.602, 1.133], [3.205, 4.807, 1.133], [1.602, 4.807, 2.266], [1.602, 1.602, 2.266], [4.807, 4.807, 2.266], [4.807, 1.602, 2.266], [1.602, 0.0, 3.399], [1.602, 3.205, 3.399], [4.807, 0.0, 3.399], [4.807, 3.205, 3.399], [3.204, 3.204, 4.531], [3.204, -0.001, 4.531], [-0.0, 3.204, 4.531], [-0.0, -0.0, 4.531], [3.204, 4.806, 5.663], [3.204, 1.602, 5.663], [-0.001, 4.806, 5.663], [-0.001, 1.602, 5.663], [4.806, 4.806, 6.796], [1.602, 1.602, 6.796], [4.806, 1.602, 6.796], [1.602, 4.806, 6.796], [1.601, -0.0, 7.928], [4.806, 3.204, 7.928], [4.806, -0.0, 7.928], [1.601, 3.204, 7.928], [3.204, 3.204, 9.06], [6.408, -0.0, 9.06], [6.408, 3.204, 9.06], [3.204, -0.0, 9.06], [6.408, 4.806, 10.226], [3.203, 4.806, 10.226], [3.203, 1.602, 10.226], [6.408, 1.602, 10.226], [1.6, -0.001, 11.489], [1.6, 3.204, 11.489], [4.805, -0.001, 11.489], [4.805, 3.204, 11.489], [3.202, 1.601, 12.857], [3.202, 4.806, 12.857], [6.406, 1.601, 12.857], [6.407, 4.806, 12.857], [1.598, -0.0, 14.543], [4.803, -0.0, 14.543], [1.598, 3.204, 14.543], [4.803, 3.204, 14.543], [3.2, 4.807, 16.05], [3.2, 1.602, 16.05], [6.404, 4.807, 16.05], [6.404, 1.602, 16.05], [1.597, 3.204, 17.608], [1.597, -0.0, 17.608], [4.801, 3.205, 17.608], [4.802, 0.0, 17.608], [3.199, 4.807, 19.157], [3.199, 1.602, 19.157], [6.404, 4.807, 19.157], [6.404, 1.602, 19.157]]}}], "notes_on_the_results": {"notes": ["in cell 1 the two interfaces together are rich in the semiconductor's anions, as the search could choose among a face's endings and add atoms; a real contact with fewer to draw on could have another barrier", "the search could add or remove atoms at the chemical potentials given, as if from a reservoir, and the interface energy includes what that gained; had the two crystals been their only source, with pure elements left over, the same cells would give 1.15 J/m², or less if those elements reacted in turn"]}, "run_times": ["structure search with the learned potential PET-MAD, 2 runs (112 to 141 atoms): 405 to 522 s each on 16 vCPUs (Intel Xeon).", "r²SCAN relaxation in our DFT code (112 atoms): 63 s on 16 vCPUs (AMD EPYC).", "r²SCAN single point in our DFT code (112 atoms): 235 s on 16 vCPUs (AMD EPYC)."]}